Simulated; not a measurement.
{"formula": "Ir3Si5", "space_group": "P2_1/c", "property": "effective masses", "method": {"name": "r²SCAN without spin–orbit coupling or phonons, as the bare bands' conductivity masses, averaged over each edge's carriers at 300 K", "program": "The DFT code and BoltzTraP2 26.3.1", "known_error": "In our tests against HSE06 with spin–orbit coupling, r²SCAN's mean masses were 8% off for the electrons of 12 semiconductors and 13% off for the holes of nine, which were mostly too light."}, "notes": ["A carrier's mass is the harmonic mean over directions.", "The distance to the next band is the least at one k-point, among the states within 0.1 eV of the edge.", "Spin–orbit coupling on its heavy atoms can change the masses markedly.", "Coordinates of k are in the reciprocal axes of the conventional cell.", "The remaining notes are on the crystal's structure and ground state.", "In an intermetallic compound, boride, carbide or silicide of a transition metal, the gap in r²SCAN can be too wide as well as too narrow."], "structure": {"cell": {"a": 6.427, "b": 14.223, "c": 11.563, "beta": 116.51}, "sites": [["Ir", "4e", 0.0491, 0.2475, 0.2557], ["Ir", "4e", 0.0801, 0.5432, 0.2725], ["Ir", "4e", 0.2332, 0.6642, 0.9941], ["Ir", "4e", 0.236, 0.6662, 0.6329], ["Ir", "4e", 0.4283, 0.0983, 0.1111], ["Ir", "4e", 0.4324, 0.0933, 0.6033], ["Si", "4e", 0.0482, 0.1495, 0.0912], ["Si", "4e", 0.0732, 0.1573, 0.4316], ["Si", "4e", 0.1339, 0.1094, 0.6716], ["Si", "4e", 0.1387, 0.1133, 0.8912], ["Si", "4e", 0.2569, 0.5105, 0.924], ["Si", "4e", 0.2587, 0.5123, 0.7052], ["Si", "4e", 0.328, 0.5566, 0.165], ["Si", "4e", 0.3507, 0.5627, 0.5086], ["Si", "4e", 0.3827, 0.7482, 0.8562], ["Si", "4e", 0.4473, 0.2197, 0.3066]], "relaxed_in": "r²SCAN", "starting_structure": "a calculated one from the Materials Project"}, "values": {"electron_mass_mₑ": 2.8, "electron_masses_by_direction_mₑ": {"along b": 1.9, "at 25° from a": 2.8, "at 25° from the normal to the ab plane": 4.8}, "electron_density_of_states_mass_mₑ": 4.3, "effective_density_of_conduction_states_at_300_K_per_cm3": 2.2e+20, "conduction_bottom_at": "near k = (0.36, 0.05, 0.18)", "distance_to_the_next_conduction_band_eV": 0.0, "hole_mass_mₑ": 1.5, "hole_masses_by_direction_mₑ": {"along a": 1.0, "normal to the ab plane": 1.4, "along b": 3.4}, "hole_density_of_states_mass_mₑ": 3.4, "effective_density_of_valence_states_at_300_K_per_cm3": 1.6e+20, "valence_top_at": "near k = (0.35, 0.44, 0.21)", "distance_to_the_next_valence_band_eV": 0.0}, "ground_state": {"method": "r²SCAN", "program": "dft", "energy_above_hull_meV_per_atom": 0, "magnetic_order": "none"}, "run_times": {"this_property": ["r²SCAN single point with band energies, 7 runs (64 atoms, 12 k-points): from 16 s (bands at 2 k-points) to 4.8 min (bands at 320 k-points) on 16 vCPUs (AMD EPYC), summing to 19 min.", "BoltzTraP2, band interpolation and Boltzmann transport (64 atoms, 13 bands, 562 irreducible k-points): 13 s on 4 vCPUs (AMD EPYC).", "Together these used 5.0 vCPU-hours."]}}